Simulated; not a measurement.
{"formula": "CaYIr4", "space_group": "F-43m", "property": "Mössbauer parameters", "of": {"nucleus": "193Ir"}, "method": {"name": "r²SCAN", "program": "dft", "known_error": "These runs use's own PAW data, which differ from the ground state's."}, "notes": ["Spin–orbit coupling is left out, which can move the gradients at and beside Ir. In our tests it moved some heavy elements' by next to nothing, and Bi's in Bi₂Se₃ by over half."], "values": {"sites": {"Ir": {"isomer_shift_mm_per_s": 1.19, "quadrupole_splitting_mm_per_s": -3.24, "Vzz_1e21_V_per_m2": -21.0, "asymmetry": 0, "Vzz_axis": "along ⟨111⟩"}}}, "structure": {"cell": {"a": 7.531}, "sites": [["Ca", "4a", 0, 0, 0], ["Y", "4c", 0.25, 0.25, 0.25], ["Ir", "16e", 0.6251, 0.6251, 0.6251]], "relaxed_in": "r²SCAN", "starting_structure": "a calculated one from the Alexandria database"}, "ground_state": {"method": "r²SCAN", "program": "dft", "energy_above_hull_meV_per_atom": 0, "magnetic_order": "none"}, "notes_on_the_results": {"notes": ["The parameters are for atoms at rest. Velocities are for the γ ray of 73 keV. The splitting has the sign of eQVzz, for the ground level's tabulated quadrupole moment Q of +751 mb (Stone, IAEA, INDC(NDS)-0833, 2021).", "By Löwdin's projections in the DFT code, Ir's d orbitals hold 8.00 electrons, and dxy + dx²−y² − (dxz + dyz)/2 − dz² is +0.31, with z along the axis of Vzz. These counts move charge from anions to cations, so they compare only between sites with like neighbours, and to about 0.03 electron. A positive imbalance makes Vzz more positive, but uneven p orbitals, which aren't counted, often outweigh it.", "The isomer shift is against Ir metal, from the density at the nucleus by a straight line that is fitted to the measured shifts of 7 sites. So few sites make the known error itself unsure, and five of them are complex ions, which we calculated in salts of our own choice."]}, "run_times": {"this_property": ["r²SCAN single point with electric field gradients (6 atoms, 16×16×16 k-mesh): 49 s on 4 vCPUs (Intel Xeon).", "r²SCAN single point with electric field gradients on a coarser k-mesh as a check (6 atoms, 12×12×12 k-mesh): 20 s on 4 vCPUs (Intel Xeon).", "r²SCAN single point (6 atoms, 1,024 k-points): 11 s on 4 vCPUs (AMD EPYC).", "Together these used 5.3 vCPU-minutes."]}}